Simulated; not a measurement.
{"material": "amorphous Ga₀.₈Hf₀.₂O₁.₆ on 4H-SiC", "family": "amorphous insulators on GaN and silicon carbide", "design": {"channel": "4H-SiC", "host": "Ga", "guest": "Hf", "share": 0.2, "nitrogen": 0}, "what": "one cell of amorphous Ga₀.₈Hf₀.₂O₁.₆", "formula": "Ga36Hf9O72", "method": "Quenched from the melt with the learned potential PET-MAD, which also gave the vibrations, and relaxed with its cell in r²SCAN (our DFT code). The gap with vibrations is from one snapshot, so its difference from the gap at rest is noisy. A gap is at Γ. It passes over one filled level for every 20 anions, and up to as many empty ones that are spread over fewer than ten atoms. The optical permittivity is from r²SCAN in VASP.", "check_against_measurements": {"summary": "Barriers for holes were compared with 18 photoemission values from three groups, mostly of simple oxides on GaN. A change of insulator within one group's values was 0.63 eV off, against 1.03 eV for predicting no change, but among the metal oxides alone it was hardly better than predicting no change. Barriers for electrons failed the same check (1.6 eV off, no better than no change), and oxynitrides, the interface's own dipole and the other properties are unchecked.", "properties": {"barrier for holes": {"bar": "missed, with an error in a change of 0.63 eV, where 0.5 was allowed and predicting no change gives 1.03", "least_change_taken_as_resolved": "0.65 eV"}}, "failed": {"barrier for electrons": "an error in a change of 1.63 eV, against a bar of 0.50 and 1.60 for predicting no change"}}, "known_limit": "Against 12 measured cases on GaN and SiC, ten of this method's conduction edges were within about 0.8 eV, as often high as low. MgO's was about 3 eV too low, and that of an oxide of Al and Ti 1.5 eV too high. So a change in the barrier for electrons between insulators was no better than predicting none.", "caveats": ["By our own rule, a cell is partly crystallised if its cations' strongest Bragg peak is over half a perfect crystal's. Glassy ones have 0.15 to 0.4 of it, and some lie between.", "The hybrid's gaps of these glasses can miss those of real films by about 2 eV either way. Silica's is 9.9 eV against a measured 8.9 (Afanas'ev and Stesmans, 2000), and MgO's barriers on GaN are 2.3 eV for holes and 0.1 for electrons, against a measured 1.2 and 2.8 (Supardan and colleagues, 2019)."], "quench_ps": 15.0, "partly_crystallised": false, "density_g_cm3": 5.564, "optical_permittivity_zz": 3.294, "gap_ev": {"r2scan": 3.162, "hse06": 4.311, "dielectric_dependent_pbe0": 5.59, "dielectric_dependent_pbe0_with_vibrations": 5.409}, "cations": {"Ga": {"anions_around": 4.472, "median_bond_angstrom": 1.885}, "Hf": {"anions_around": 6.111, "median_bond_angstrom": 2.114}}, "largest_force_left_ev_angstrom": 0.041, "structure_from_learned_potential": {"lattice_angstrom": [[11.63, 0.0, 0.0], [0.0, 11.63, 0.0], [0.0, 0.0, 11.63]], "sites_fractional": [["O", 0.5441, 0.5109, 0.4862], ["O", 0.0425, 0.816, 0.1062], ["O", 0.9153, 0.8617, 0.7017], ["O", 0.0841, 0.5688, 0.9695], ["Ga", 0.0056, 0.7081, 0.9957], ["Ga", 0.3454, 0.3118, 0.9665], ["Ga", 0.3302, 0.6161, 0.2028], ["Ga", 0.4484, 0.6223, 0.5682], ["O", 0.5612, 0.3011, 0.3398], ["O", 0.0912, 0.7718, 0.524], ["O", 0.8221, 0.2429, 0.9417], ["Ga", 0.5541, 0.8032, 0.7756], ["Hf", 0.4453, 0.8783, 0.3589], ["O", 0.6736, 0.651, 0.3001], ["Ga", 0.8133, 0.8484, 0.82], ["Ga", 0.0423, 0.0941, 0.3538], ["Ga", 0.437, 0.5583, 0.8557], ["O", 0.8831, 0.6386, 0.0986], ["O", 0.1188, 0.7316, 0.317], ["Ga", 0.5283, 0.8279, 0.0337], ["O", 0.7301, 0.1134, 0.3477], ["Ga", 0.1398, 0.2613, 0.7964], ["O", 0.078, 0.6325, 0.6994], ["Ga", 0.241, 0.4317, 0.3494], ["O", 0.9311, 0.4559, 0.2868], ["O", 0.4865, 0.5861, 0.1759], ["Ga", 0.6475, 0.0754, 0.7094], ["Hf", 0.8128, 0.574, 0.2344], ["O", 0.2172, 0.3349, 0.0579], ["O", 0.9399, 0.1197, 0.4712], ["O", 0.2837, 0.6124, 0.8535], ["O", 0.2583, 0.8516, 0.7477], ["O", 0.3109, 0.9552, 0.26], ["Ga", 0.1553, 0.5596, 0.5798], ["O", 0.9155, 0.6678, 0.3505], ["O", 0.7825, 0.0703, 0.6173], ["O", 0.2699, 0.9119, 0.0314], ["O", 0.4564, 0.7447, 0.6691], ["O", 0.748, 0.3231, 0.5059], ["Ga", 0.1797, 0.09, 0.5853], ["Ga", 0.7382, 0.3537, 0.0312], ["Ga", 0.3771, 0.8961, 0.647], ["O", 0.0317, 0.1992, 0.232], ["Hf", 0.7463, 0.6255, 0.964], ["O", 0.8011, 0.8789, 0.2304], ["O", 0.3616, 0.5262, 0.3338], ["O", 0.0692, 0.1954, 0.9244], ["O", 0.2741, 0.2883, 0.3273], ["Ga", 0.0469, 0.5776, 0.3226], ["O", 0.3204, 0.7515, 0.2959], ["Ga", 0.9355, 0.9221, 0.1566], ["Ga", 0.1148, 0.2027, 0.0768], ["Hf", 0.2039, 0.8402, 0.1847], ["O", 0.6214, 0.8897, 0.3645], ["O", 0.1195, 0.4947, 0.4395], ["O", 0.3274, 0.8709, 0.4958], ["O", 0.4631, 0.1237, 0.1937], ["O", 0.1323, 0.2197, 0.6502], ["Ga", 0.2365, 0.7501, 0.4421], ["Ga", 0.4363, 0.1361, 0.5591], ["O", 0.5835, 0.5616, 0.9259], ["Ga", 0.9895, 0.8065, 0.3972], ["O", 0.0519, 0.3971, 0.8226], ["Ga", 0.9185, 0.989, 0.5903], ["O", 0.1008, 0.7813, 0.8779], ["O", 0.2078, 0.4534, 0.6799], ["O", 0.1636, 0.5171, 0.2183], ["O", 0.4889, 0.9734, 0.9896], ["Ga", 0.5544, 0.1153, 0.9523], ["O", 0.691, 0.7442, 0.8131], ["O", 0.6706, 0.1065, 0.0656], ["O", 0.4335, 0.0617, 0.4184], ["Ga", 0.3461, 0.3795, 0.6837], ["Ga", 0.9275, 0.3148, 0.2155], ["O", 0.8775, 0.7328, 0.9074], ["O", 0.5876, 0.1687, 0.5807], ["Ga", 0.7605, 0.9583, 0.3666], ["O", 0.4054, 0.4549, 0.9809], ["O", 0.7026, 0.5104, 0.1108], ["O", 0.408, 0.2984, 0.5639], ["O", 0.6704, 0.759, 0.0604], ["O", 0.872, 0.8959, 0.4635], ["Ga", 0.1234, 0.4605, 0.0754], ["Ga", 0.1412, 0.5353, 0.8148], ["Hf", 0.271, 0.78, 0.913], ["Ga", 0.5411, 0.4823, 0.0685], ["Ga", 0.805, 0.0874, 0.9759], ["Ga", 0.3604, 0.044, 0.0708], ["O", 0.9964, 0.3608, 0.076], ["O", 0.2882, 0.6331, 0.5366], ["O", 0.262, 0.7016, 0.086], ["Hf", 0.3188, 0.1304, 0.3032], ["Ga", 0.6591, 0.7946, 0.2257], ["O", 0.5051, 0.833, 0.1901], ["O", 0.7785, 0.2925, 0.1811], ["Ga", 0.7891, 0.1758, 0.4905], ["O", 0.0752, 0.9794, 0.6286], ["O", 0.2965, 0.304, 0.8155], ["O", 0.6042, 0.1733, 0.8208], ["O", 0.4034, 0.1691, 0.9766], ["O", 0.2281, 0.1137, 0.1421], ["Ga", 0.5235, 0.5912, 0.3424], ["Hf", 0.6212, 0.1987, 0.215], ["O", 0.7579, 0.9908, 0.8554], ["O", 0.1839, 0.0926, 0.424], ["O", 0.5368, 0.9474, 0.7067], ["Hf", 0.5805, 0.3402, 0.4985], ["O", 0.8189, 0.4604, 0.9314], ["O", 0.9254, 0.0403, 0.0612], ["Ga", 0.9412, 0.3463, 0.9206], ["Hf", 0.0859, 0.8135, 0.7017], ["O", 0.3295, 0.056, 0.6413], ["O", 0.4492, 0.5034, 0.7042], ["O", 0.4558, 0.7621, 0.9048], ["O", 0.0327, 0.9438, 0.2903], ["O", 0.5847, 0.3236, 0.0751], ["O", 0.4855, 0.7168, 0.4326]]}, "structure_after_r2scan": {"lattice_angstrom": [[11.716, 0.111, -0.008], [0.111, 11.688, 0.1], [-0.008, 0.1, 11.484]], "sites_fractional": [["O", 0.5444, 0.5097, 0.4878], ["O", 0.0413, 0.8142, 0.1054], ["O", 0.9161, 0.8628, 0.7013], ["O", 0.085, 0.5694, 0.9699], ["Ga", 0.0046, 0.7075, 0.9958], ["Ga", 0.3454, 0.3109, 0.9689], ["Ga", 0.3309, 0.6205, 0.2059], ["Ga", 0.4479, 0.6209, 0.569], ["O", 0.5652, 0.308, 0.3398], ["O", 0.0924, 0.7747, 0.5233], ["O", 0.8216, 0.2443, 0.939], ["Ga", 0.5528, 0.8017, 0.7755], ["Hf", 0.4474, 0.8787, 0.3583], ["O", 0.6758, 0.6493, 0.3033], ["Ga", 0.8122, 0.8479, 0.818], ["Ga", 0.0435, 0.0909, 0.3517], ["Ga", 0.4357, 0.5536, 0.8547], ["O", 0.8837, 0.6365, 0.0983], ["O", 0.1199, 0.7287, 0.3155], ["Ga", 0.5289, 0.8259, 0.0362], ["O", 0.7285, 0.1126, 0.3479], ["Ga", 0.1406, 0.2652, 0.7936], ["O", 0.0794, 0.6351, 0.7008], ["Ga", 0.2418, 0.4332, 0.3508], ["O", 0.9332, 0.454, 0.289], ["O", 0.4857, 0.5856, 0.1775], ["Ga", 0.6479, 0.0708, 0.7114], ["Hf", 0.8137, 0.5716, 0.2356], ["O", 0.2154, 0.3346, 0.0562], ["O", 0.94, 0.1187, 0.4686], ["O", 0.2849, 0.6122, 0.8546], ["O", 0.2569, 0.8497, 0.7449], ["O", 0.3226, 0.959, 0.2452], ["Ga", 0.1557, 0.5627, 0.5806], ["O", 0.9165, 0.6677, 0.3483], ["O", 0.7817, 0.0668, 0.6153], ["O", 0.2621, 0.9143, 0.026], ["O", 0.4566, 0.7427, 0.6698], ["O", 0.7465, 0.3198, 0.5095], ["Ga", 0.1797, 0.0898, 0.5855], ["Ga", 0.7398, 0.3549, 0.0308], ["Ga", 0.3755, 0.8948, 0.6455], ["O", 0.0297, 0.1969, 0.2297], ["Hf", 0.7456, 0.6261, 0.9615], ["O", 0.8023, 0.8793, 0.2299], ["O", 0.359, 0.5288, 0.3373], ["O", 0.0681, 0.1977, 0.9214], ["O", 0.2739, 0.2895, 0.3306], ["Ga", 0.0475, 0.5773, 0.3214], ["O", 0.3189, 0.7575, 0.2956], ["Ga", 0.9346, 0.9214, 0.1536], ["Ga", 0.1132, 0.2052, 0.075], ["Hf", 0.2017, 0.8449, 0.1833], ["O", 0.6232, 0.8896, 0.3658], ["O", 0.1209, 0.4963, 0.4418], ["O", 0.3264, 0.871, 0.4935], ["O", 0.4658, 0.1346, 0.2002], ["O", 0.1355, 0.222, 0.6467], ["Ga", 0.237, 0.7511, 0.4423], ["Ga", 0.436, 0.1348, 0.5616], ["O", 0.5799, 0.5667, 0.9258], ["Ga", 0.9903, 0.8037, 0.3947], ["O", 0.0516, 0.4, 0.8213], ["Ga", 0.9198, 0.9887, 0.5882], ["O", 0.1007, 0.7814, 0.879], ["O", 0.2097, 0.455, 0.6818], ["O", 0.1622, 0.5151, 0.2183], ["O", 0.4888, 0.974, 0.0022], ["Ga", 0.55, 0.1139, 0.9575], ["O", 0.6912, 0.745, 0.8119], ["O", 0.6706, 0.1078, 0.067], ["O", 0.4322, 0.0591, 0.4208], ["Ga", 0.3463, 0.3781, 0.6833], ["Ga", 0.9275, 0.3153, 0.2168], ["O", 0.8772, 0.7304, 0.9052], ["O", 0.5859, 0.1664, 0.5821], ["Ga", 0.76, 0.9579, 0.3666], ["O", 0.4076, 0.4511, 0.982], ["O", 0.7024, 0.5125, 0.1116], ["O", 0.4075, 0.297, 0.5635], ["O", 0.6726, 0.7592, 0.061], ["O", 0.8757, 0.8962, 0.4608], ["Ga", 0.1212, 0.4587, 0.0764], ["Ga", 0.1423, 0.5358, 0.8164], ["Hf", 0.2708, 0.7793, 0.9127], ["Ga", 0.5421, 0.4837, 0.0694], ["Ga", 0.8004, 0.0894, 0.9718], ["Ga", 0.3554, 0.0389, 0.0746], ["O", 0.9962, 0.3604, 0.075], ["O", 0.2885, 0.6341, 0.5395], ["O", 0.2602, 0.7046, 0.0873], ["Hf", 0.3199, 0.1331, 0.3027], ["Ga", 0.6631, 0.7939, 0.2285], ["O", 0.5081, 0.8248, 0.1942], ["O", 0.7801, 0.2943, 0.1826], ["Ga", 0.789, 0.1744, 0.4891], ["O", 0.0754, 0.9815, 0.6294], ["O", 0.2969, 0.3014, 0.8162], ["O", 0.6012, 0.1679, 0.8226], ["O", 0.4007, 0.1672, 0.9814], ["O", 0.226, 0.1162, 0.1433], ["Ga", 0.5263, 0.591, 0.3427], ["Hf", 0.6213, 0.2017, 0.2162], ["O", 0.7552, 0.9902, 0.8522], ["O", 0.1843, 0.0886, 0.4216], ["O", 0.5368, 0.9455, 0.7046], ["Hf", 0.5801, 0.3387, 0.5015], ["O", 0.818, 0.4615, 0.9301], ["O", 0.9225, 0.037, 0.0534], ["Ga", 0.9403, 0.346, 0.9175], ["Hf", 0.086, 0.8146, 0.7026], ["O", 0.3284, 0.0543, 0.6422], ["O", 0.4486, 0.4994, 0.7034], ["O", 0.4535, 0.7703, 0.9063], ["O", 0.0375, 0.9426, 0.2856], ["O", 0.5878, 0.3266, 0.0738], ["O", 0.4854, 0.7154, 0.4321]]}, "run_times": ["r²SCAN and HSE06 on the channel's crystal in our DFT code (8 atoms): 8 s on 16 vCPUs (Intel Xeon).", "melt, quench and vibrations of the glass with PET-MAD, 6 runs (117 atoms): 2,492 to 3,789 s each on 4 vCPUs (AMD EPYC).", "r²SCAN relaxation of the glass in our DFT code, 6 runs (117 atoms): 137 to 521 s each on 16 vCPUs (AMD EPYC, Intel Xeon).", "levels of the glass in our DFT code, once with HSE06 and twice with dielectric-dependent PBE0, 6 runs (117 atoms): 489 to 868 s each on 16 vCPUs (AMD EPYC).", "melt and quench of the insulator on the channel with PET-MAD, 10 runs (284 atoms): 675 to 10,077 s each on 16 vCPUs (AMD EPYC, Intel Xeon).", "r²SCAN relaxation of the stack in our DFT code, 10 runs (380 atoms): 184 to 358 s each on 16 vCPUs (AMD EPYC, Intel Xeon)."]}